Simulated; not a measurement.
{"formula": "KF", "space_group": "Fm-3m", "property": "relaxed structure and ground state", "method": {"name": "HSEsol", "program": "dft", "in_general": "The crystal is relaxed with density functional theory in a plane-wave PAW code, using HSEsol, a hybrid of PBEsol with a quarter of exact exchange at short range, with spin. DFT starts from a learned potential's guess (PET-MAD or PET-OMat) where that lies near the starting structure, and from the starting structure too where the guess goes far. A few collinear magnetic orders are tried wherever a moment survives, and the relaxation keeps the starting symmetry unless such an order lowers it. All this is at 0 K, for perfectly ordered crystals, without zero-point energy, spin–orbit coupling, a Hubbard U or long-range dispersion forces. Here r²SCAN relaxes each crystal first and searches its magnetic orders. HSEsol then relaxes it again on a coarser k-mesh, and its energy is corrected to the usual mesh by the change that r²SCAN shows between the two. In HSE06, where we tested it, that leaves an error of about 2 meV per atom in an insulator, and up to 20 in a metal. Where both functionals give a crystal no moments and a gap of over 0.15 eV, and r²SCAN shows that the coarser mesh displaces its structure, that is corrected in the same way.", "caveats": ["HSEsol keeps HSE06's screening length, which HSE06's authors chose partly by its agreement with 13 solids' measured band gaps, and this crystal may have been among them."]}, "values": {"volume_Å3_per_atom": 18.44, "density_g_per_cm3": 2.62, "formation_energy_eV_per_atom": -2.81, "band_gap_eV": 8.27, "least_direct_gap_eV": 8.27, "magnetic_order": "none"}, "structure": {"cell": {"a": 5.284}, "sites": [["K", "4a", 0, 0, 0], ["F", "4b", 0.5, 0.5, 0.5]], "relaxed_in": "HSEsol", "starting_structure": "a measured one from the Crystallography Open Database", "before_relaxation": {"space_group": "Fm-3m", "cell": {"a": 5.347}, "sites": [["K", "4a", 0, 0, 0], ["F", "4b", 0.5, 0.5, 0.5]]}}, "measured": ["Measured at an unlisted temperature: a = 5.347 Å (Wyckoff, Crystal Structures, volume 1, 1963; COD 9008652). The relaxed volume is 3.5% smaller."], "notes_on_the_results": {"notes": ["Relaxed KF: space group Fm-3m, 2 atoms in the primitive cell, 18.44 Å³ per atom, 2.62 g/cm³", "Neighbours: K has 6 F at 2.64 Å [KF₆ octahedron]. F has 6 K at 2.64 Å. The shortest K–K distance is 3.74 Å.", "Formation energy: −2.810 eV per atom, from bcc K (space group Im-3m) and F₂ molecules.", "Magnetism: no moments.", "r²SCAN had relaxed the crystal to 18.80 Å³ per atom.", "Band gap (HSEsol): 8.27 eV, direct, at Γ. On this structure r²SCAN's gap is 7.01 eV, and direct."]}, "run_times": {"this_calculation": ["r²SCAN single point, 4 runs (2 atoms): from 1 s (1,024 k-points) to 2 s (6×6×6 k-mesh, spin-polarised) on 4 vCPUs, summing to 5 s.", "r²SCAN relaxation (2 atoms, 6×6×6 k-mesh, 3 steps): 1 s on 4 vCPUs (Intel Xeon 6975P-C).", "HSEsol relaxation (2 atoms, 4×4×4 k-mesh, 3 steps): 4 s on 16 vCPUs (Intel Xeon).", "r²SCAN single point with band energies, 2 runs (2 atoms, 6×6×6 k-mesh): 1 s (bands at 68 k-points) and 2 s (bands at 2 k-points) on 4 vCPUs (Intel Xeon).", "HSEsol single point with band energies (2 atoms, 5×5×5 k-mesh, bands at 2 k-points): 3 s on 16 vCPUs (Intel Xeon).", "Together these used 2.5 vCPU-minutes."]}}